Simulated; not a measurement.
{"formula": "CH6MnN10", "space_group": "P2_1/c", "property": "electric field gradients and quadrupole couplings", "method": {"name": "r²SCAN+rVV10", "program": "dft", "known_error": "In our tests on 74 crystals, none a known magnet or with a U, 83 quadrupole couplings lay typically 10% from the measured ones, but small ones can be far off, and in four salts with nearly degenerate d orbitals Fe's Mössbauer splittings were mostly 1.6 to 3 times too large."}, "notes": ["The gradients are for atoms at rest. Vzz is the tensor's principal value of largest size. A coupling is the size of eQVzz/h, for the isotope's tabulated quadrupole moment Q (Stone, IAEA, INDC(NDS)-0833, 2021). A site's number counts its element's sites in the structure's order.", "The gradients are those of the magnetic state, whose order, uneven filling of the orbitals or slight distortion can give a site a gradient or an asymmetry that the structure's symmetry forbids. Where it makes a site's atoms differ, the largest is given. An NQR line leaves out the hyperfine field of that order, which would split it.", "Our tests had no ²H, and no ¹⁴N in a molecule. Where water or a CH₃, NH₃ or NH₄ group turns, a measured coupling is an average, and can be far smaller.", "The remaining notes are on the crystal's structure and ground state.", "r²SCAN makes azides too stable beside N₂. So an azide can seem stable though the real one would release energy by giving off N₂.", "Without a U, the gap in r²SCAN+rVV10 of a compound with moments on an open d shell can be several times too narrow.", "r²SCAN+rVV10 can choose the wrong magnetic order, or give one to a crystal that really has none."], "caution": "The crystal's structure or ground state is in some doubt; see the notes after the results.", "values": {"sites": {"Mn": {"Vzz_1e21_V_per_m2": -0.79, "asymmetry": 0.08, "Vzz_axis": "towards a neighbouring N", "isotope": "55Mn", "quadrupole_coupling_size_MHz": 6.26, "highest_NQR_line_MHz": 1.88}, "C": {"Vzz_1e21_V_per_m2": 4.03, "asymmetry": 0.11}, "N1": {"Vzz_1e21_V_per_m2": 4.18, "asymmetry": 0.32, "isotope": "14N", "quadrupole_coupling_size_MHz": 2.07, "highest_NQR_line_MHz": 1.71}, "N2": {"Vzz_1e21_V_per_m2": -0.94, "asymmetry": 0.03, "isotope": "14N", "quadrupole_coupling_size_MHz": 0.463, "highest_NQR_line_MHz": 0.35}, "N3": {"Vzz_1e21_V_per_m2": 4.56, "asymmetry": 0.26, "isotope": "14N", "quadrupole_coupling_size_MHz": 2.25, "highest_NQR_line_MHz": 1.83}, "N4": {"Vzz_1e21_V_per_m2": 4.62, "asymmetry": 0.13, "isotope": "14N", "quadrupole_coupling_size_MHz": 2.28, "highest_NQR_line_MHz": 1.79}, "N5": {"Vzz_1e21_V_per_m2": 2.12, "asymmetry": 0.26, "isotope": "14N", "quadrupole_coupling_size_MHz": 1.05, "highest_NQR_line_MHz": 0.855}, "N6": {"Vzz_1e21_V_per_m2": -0.97, "asymmetry": 0.05, "isotope": "14N", "quadrupole_coupling_size_MHz": 0.481, "highest_NQR_line_MHz": 0.367}, "N7": {"Vzz_1e21_V_per_m2": 4.32, "asymmetry": 0.23, "isotope": "14N", "quadrupole_coupling_size_MHz": 2.13, "highest_NQR_line_MHz": 1.72}, "N8": {"Vzz_1e21_V_per_m2": 4.82, "asymmetry": 0.21, "isotope": "14N", "quadrupole_coupling_size_MHz": 2.38, "highest_NQR_line_MHz": 1.91}, "N9": {"Vzz_1e21_V_per_m2": 3.8, "asymmetry": 0.4, "isotope": "14N", "quadrupole_coupling_size_MHz": 1.88, "highest_NQR_line_MHz": 1.6}, "N10": {"Vzz_1e21_V_per_m2": -0.93, "asymmetry": 0.29, "isotope": "14N", "quadrupole_coupling_size_MHz": 0.46, "highest_NQR_line_MHz": 0.379}, "H1": {"Vzz_1e21_V_per_m2": 3.03, "asymmetry": 0.01, "isotope": "2H", "quadrupole_coupling_size_MHz": 0.21, "highest_NQR_line_MHz": 0.158}, "H2": {"Vzz_1e21_V_per_m2": 2.77, "asymmetry": 0.03, "isotope": "2H", "quadrupole_coupling_size_MHz": 0.191, "highest_NQR_line_MHz": 0.145}, "H3": {"Vzz_1e21_V_per_m2": 2.59, "asymmetry": 0.02, "isotope": "2H", "quadrupole_coupling_size_MHz": 0.179, "highest_NQR_line_MHz": 0.135}, "H4": {"Vzz_1e21_V_per_m2": 2.78, "asymmetry": 0.08, "isotope": "2H", "quadrupole_coupling_size_MHz": 0.192, "highest_NQR_line_MHz": 0.148}, "H5": {"Vzz_1e21_V_per_m2": 2.74, "asymmetry": 0.08, "isotope": "2H", "quadrupole_coupling_size_MHz": 0.189, "highest_NQR_line_MHz": 0.146}, "H6": {"Vzz_1e21_V_per_m2": 2.75, "asymmetry": 0.08, "isotope": "2H", "quadrupole_coupling_size_MHz": 0.19, "highest_NQR_line_MHz": 0.146}}}, "structure": {"cell": {"a": 8.789, "b": 7.275, "c": 12.279, "beta": 103.11}, "sites": [["Mn", "4e", 0.2286, 0.2438, 0.1775], ["C", "4e", 0.3045, 0.7146, 0.9491], ["N", "4e", 0.0205, 0.0894, 0.1918], ["N", "4e", 0.0266, 0.54, 0.2312], ["N", "4e", 0.0746, 0.0134, 0.655], ["N", "4e", 0.1626, 0.197, 0.0007], ["N", "4e", 0.1916, 0.7373, 0.5179], ["N", "4e", 0.23, 0.21, 0.9288], ["N", "4e", 0.2978, 0.2208, 0.857], ["N", "4e", 0.3673, 0.5049, 0.692], ["N", "4e", 0.4202, 0.0802, 0.6615], ["N", "4e", 0.4743, 0.543, 0.7651], ["H", "4e", 0.0975, 0.6687, 0.4706], ["H", "4e", 0.1495, 0.6491, 0.0522], ["H", "4e", 0.2454, 0.6532, 0.5835], ["H", "4e", 0.2476, 0.6243, 0.8815], ["H", "4e", 0.3424, 0.6595, 0.4152], ["H", "4e", 0.4041, 0.6459, 0.0019]], "relaxed_in": "r²SCAN+rVV10", "starting_structure": "a measured one from the Crystallography Open Database"}, "ground_state": {"method": "r²SCAN+rVV10", "program": "dft", "energy_above_hull_meV_per_atom": 301, "magnetic_order": "antiferromagnetic"}, "notes_on_the_results": {"notes": ["Among the atoms of Mn, Vzz lies along 2 different directions.", "By Löwdin's projections, Mn's d orbitals hold 5.24 electrons, and dxy + dx²−y² − (dxz + dyz)/2 − dz² is 0.00, with z along the axis of Vzz. These counts move charge from anions to cations, so they compare only between sites with like neighbours, and to about 0.03 electron. A positive imbalance makes Vzz more positive, but uneven p orbitals, which aren't counted, often outweigh it.", "The remaining notes are on the crystal's structure and ground state.", "Its volume ends 7% smaller than in the measured structure from which it began."]}, "run_times": {"this_property": ["r²SCAN+rVV10 single point with electric field gradients (72 atoms, 60 k-points, spin-polarised): 2.0 min on 16 vCPUs (AMD EPYC).", "r²SCAN+rVV10 single point (72 atoms, 60 k-points, spin-polarised): 2.6 min on 16 vCPUs (AMD EPYC).", "Together these used 74 vCPU-minutes."]}}